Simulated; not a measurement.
{"formula": "MgSnTe2", "space_group": "R-3m", "property": "Seebeck coefficient against doping and temperature", "of": {"carriers": "holes"}, "method": {"name": "Boltzmann equation at a constant relaxation time, on HSE06's bands with spin–orbit coupling, as our own script fitted them to its levels and r²SCAN's", "program": "The DFT code and BoltzTraP2 26.3.1", "known_error": "In our tests on five undoped semimetals at 300 K, it had the wrong sign in two, and missed the measured coefficients by 8 to 79 μV/K, while it gave another, Fe₂VAl, a false gap of about 1 eV. In later tests with the DFT code on ScAs and WSi₂, whose bands overlap by over 1 eV, it had the right signs, and missed their small coefficients by up to 7 μV/K. Our only test on a doped crystal whose bands overlap by over 0.1 eV in r²SCAN was Cu₃SbSe₄, which is really a semiconductor, and there it missed measured coefficients by up to 370 μV/K."}, "notes": ["BoltzTraP2 interpolated the bands from 437 k-points that symmetry leaves distinct, and misses further points near the edges by about 1 meV.", "Each mass is that of one parabolic band with as many holes and the same conductivity or Seebeck coefficient. Those are of the holes alone, and count the undoped crystal's own among them.", "The values without an axis are for grains of all orientations side by side.", "While one sign of carrier conducts, the coefficient depends on how the relaxation time changes with energy, and not on its length. The second set of values has scattering in proportion to the density of states, which in doped crystals missed measurements by more, nearly always falling short, and sometimes had the wrong sign. Among undoped semimetals it had the measured sign in CoSi, NbP, NbAs, TaAs and ScAs, but on r²SCAN's bands not in Fe₂VAl.", "Doping only moves the Fermi level in the static crystal's bands, which is crude at 10²¹ per cm³. Phonon drag and polarons are left out, and whether the crystal can be so doped or so heated isn't calculated."], "caution": "Some of these results are doubtful; see the notes after them.", "values": {"net_doping_per_cm3": [1e+18, 1e+19, 1e+20, 1e+21], "seebeck_coefficient_microvolt_per_K": {"300 K": [-65, 12, 42, null], "600 K": [-96, -57, 76, null], "900 K": [-109, -88, 72, null]}, "seebeck_coefficient_with_scattering_by_density_of_states_microvolt_per_K": {"300 K": [8, 42, 21, null], "600 K": [21, 35, 40, null], "900 K": [24, 31, 48, null]}, "seebeck_coefficient_by_axis_microvolt_per_K": {"a": {"300 K": [-69, 11, 46, null], "600 K": [-88, -48, 82, null], "900 K": [-93, -71, 84, null]}, "c": {"300 K": [-59, 14, 35, null], "600 K": [-108, -71, 63, null], "900 K": [-135, -116, 47, null]}}, "conductivity_over_relaxation_time_1e18_per_ohm_m_s": {"300 K": [1.9, 1.8, 8.6, null], "600 K": [4.3, 4.0, 8.6, null], "900 K": [7.6, 7.3, 9.3, null]}, "conductivity_over_relaxation_time_by_axis_1e18_per_ohm_m_s": {"a": {"300 K": [1.7, 1.6, 8.6, null], "600 K": [3.9, 3.8, 8.6, null], "900 K": [7.1, 6.9, 9.4, null]}, "c": {"300 K": [2.1, 2.1, 8.7, null], "600 K": [4.9, 4.6, 8.5, null], "900 K": [8.6, 8.2, 9.1, null]}}, "undoped_seebeck_coefficient_microvolt_per_K": {"300 K": -73, "600 K": -100, "900 K": -111}, "undoped_seebeck_coefficient_with_scattering_by_density_of_states_microvolt_per_K": {"300 K": 3, "600 K": 20, "900 K": 23}, "undoped_seebeck_coefficient_by_axis_microvolt_per_K": {"a": {"300 K": -77, "600 K": -92, "900 K": -95}, "c": {"300 K": -67, "600 K": -112, "900 K": -137}}, "undoped_conductivity_over_relaxation_time_1e18_per_ohm_m_s": {"300 K": 1.9, "600 K": 4.3, "900 K": 7.7}, "undoped_conductivity_over_relaxation_time_by_axis_1e18_per_ohm_m_s": {"a": {"300 K": 1.7, "600 K": 4.0, "900 K": 7.1}, "c": {"300 K": 2.2, "600 K": 4.9, "900 K": 8.7}}, "undoped_carriers_of_each_sign_per_cm3": {"300 K": 7.8e+18, "600 K": 1.9e+19, "900 K": 3.6e+19}, "fermi_level_below_the_valence_band_top_eV": {"300 K": [0.04, 0.06, 0.25, null], "600 K": [0.06, 0.07, 0.24, null], "900 K": [0.08, 0.09, 0.23, null]}, "conductivity_mass_in_electron_masses": {"300 K": [0.29, 0.29, 0.33, null], "600 K": [0.31, 0.31, 0.33, null], "900 K": [0.32, 0.33, 0.35, null]}, "seebeck_mass_in_electron_masses": {"300 K": [0.28, 0.28, 0.31, null], "600 K": [0.29, 0.29, 0.31, null], "900 K": [0.31, 0.31, 0.33, null]}, "highest_power_factor_over_relaxation_time_1e10_W_per_m_K2_s": {"300 K": 1.7, "600 K": 5.4, "900 K": 16}, "doping_at_that_power_factor_per_cm3": {"300 K": 5e+19, "600 K": 4e+20, "900 K": 4e+20}, "seebeck_coefficient_at_that_power_factor_microvolt_per_K": {"300 K": 62, "600 K": 45, "900 K": 74}, "overlap_of_these_bands_eV": 0.04}, "structure": {"cell": {"a": 4.354, "c": 21.33}, "sites": [["Mg", "3a", 0, 0, 0], ["Sn", "3b", 0, 0, 0.5], ["Te", "6c", 0, 0, 0.2569]], "relaxed_in": "r²SCAN+rVV10", "starting_structure": "a calculated one from the Alexandria database"}, "ground_state": {"method": "r²SCAN+rVV10", "program": "dft", "energy_above_hull_meV_per_atom": 54, "magnetic_order": "none"}, "notes_on_the_results": {"notes": ["The bands are r²SCAN's, corrected by a fit to HSE06's own levels at 55 k-points. Near the edges the fit misses a point that is left out of it by about 1 meV, on average.", "The bands have an overlap of 0.04 eV, against an overlap of 0.15 eV in r²SCAN with spin–orbit coupling. A narrow gap or an overlap can change much with the method, and these results with it.", "Within 0.3 eV of their top, the valence bands have maxima at the zone-boundary point k = (0, 0, 1.5) (one valley). Here k is in the reciprocal axes of the conventional cell. Valleys with a barrier of under 15 meV between them count as one.", "If the real crystal has a gap, even HSE06 may leave it too narrow or closed, since the structure was relaxed without one, which can move the bonds that set it.", "The undoped crystal's own electrons and holes change the coefficient by 10 μV/K or more up to 10¹⁹ per cm³ at 300 K, up to 10¹⁹ at 600 K and up to 10²⁰ at 900 K, and the second set's often at heavier doping and lower temperature too. Those values, of which some even have their sign reversed, hang on the overlap, and on giving electrons and holes the same relaxation time.", "The undoped values hang on the overlap, and the coefficient above all on the assumption that electrons and holes have the same relaxation time. At 300, 600 and 900 K the two sets disagree even in its sign, so the bands alone don't settle it.", "A null Seebeck coefficient at one doping is where the Fermi level would lie over 0.5 eV beyond the overlap, which wasn't calculated.", "The highest power factor is sought among the dopings of 10¹⁷ to 10²¹ per cm³ that give the coefficient the carriers' own sign, and leave the Fermi level within 0.5 eV of the overlap. At 600 and 900 K it is still rising at one of those limits. At 300, 600 and 900 K its coefficient is under 100 μV/K in size, so the carriers' own conduction of heat would leave a poor thermoelectric.", "The remaining notes are on the crystal's structure and ground state.", "The ground state's bands, in r²SCAN+rVV10, touch or overlap only slightly, and that functional can close a real gap."]}, "run_times": {"this_property": ["r²SCAN single point, 3 runs (4 atoms): from 8 s (392 k-points) to 12 s (2,048 k-points) on 4 vCPUs (Intel Xeon), summing to 31 s.", "r²SCAN single point with band energies, 2 runs (4 atoms, 500 k-points): 7 s (bands at 8 k-points) and 11 s (bands at 213 k-points) on 4 vCPUs (Intel Xeon).", "r²SCAN single point with band energies (4 atoms, 500 k-points, bands at 663 k-points): 12 s on 16 vCPUs (Intel Xeon).", "r²SCAN+SOC single point with band energies, 6 runs (4 atoms, 500 k-points): from 6 s (bands at 48 k-points) to 21 s (bands at 177 k-points) on 16 vCPUs (Intel Xeon), summing to 71 s.", "Gaussian-process model of a hybrid's correction to the bands, 3 runs: 1 s each on 4 vCPUs (AMD EPYC), summing to 3 s.", "HSE06+SOC single point with band energies, 2 runs (4 atoms, 64 k-points, light settings): 39 s (bands at 25 k-points) and 2.0 min (bands at 20 k-points) on 16 vCPUs (Intel Xeon).", "BoltzTraP2, band interpolation and Boltzmann transport (4 atoms, 2 bands, 437 irreducible k-points): 16 s on 4 vCPUs (AMD EPYC).", "BoltzTraP2, band interpolation and search for valleys (4 atoms, 2 bands, 437 irreducible k-points): 15 s on 4 vCPUs (AMD EPYC).", "Together these used 70 vCPU-minutes."]}}